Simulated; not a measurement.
{"formula": "C12H12FN5O3", "space_group": "P-1", "property": "effective masses", "method": {"name": "r²SCAN+rVV10 without spin–orbit coupling or phonons, as the bare bands' conductivity masses, averaged over each edge's carriers at 300 K", "program": "The DFT code and BoltzTraP2 26.3.1"}, "notes": ["A carrier's mass is the harmonic mean over directions.", "The distance to the next band is the least at one k-point, among the states within 0.1 eV of the edge.", "A density-of-states mass gives the effective density of states at 300 K, and can lie under the conductivity mass where a band isn't parabolic.", "Coordinates of k are in the reciprocal axes of the conventional cell.", "The remaining notes are on the crystal's structure and ground state.", "In a crystal of molecules, the gap in r²SCAN+rVV10 was typically 35 to 45% narrower than by G₀W₀ in our tests."], "values": {"electron_mass_mₑ": 11, "electron_masses_by_direction_mₑ": {"at 28° from a": 5.1, "at 12° from [111]": 20, "at 7° from b": 27}, "electron_density_of_states_mass_mₑ": 9.1, "effective_density_of_conduction_states_at_300_K_per_cm3": 6.9e+20, "conduction_bottom_at": "zone-boundary point k = (0.5, 0, 0)", "distance_to_the_next_conduction_band_eV": 0.0, "hole_mass_mₑ": 8.1, "hole_masses_by_direction_mₑ": {"at 10° from [1−1−1]": 4.9, "at 22° from b": 7.3, "at 20° from [101]": 33}, "hole_density_of_states_mass_mₑ": 6.3, "effective_density_of_valence_states_at_300_K_per_cm3": 3.9e+20, "valence_top_at": "zone-boundary point k = (0, 0, 0.5)", "distance_to_the_next_valence_band_eV": 0.06}, "structure": {"cell": {"a": 7.067, "b": 8.214, "c": 10.937, "alpha": 109.1, "beta": 90.36, "gamma": 96.13}, "sites": [["C", "2i", 0.0407, 0.3232, 0.2531], ["C", "2i", 0.0259, 0.8041, 0.8624], ["C", "2i", 0.077, 0.2438, 0.794], ["C", "2i", 0.0829, 0.5665, 0.6747], ["C", "2i", 0.2158, 0.8226, 0.9038], ["C", "2i", 0.2403, 0.0532, 0.6776], ["C", "2i", 0.2738, 0.5782, 0.7146], ["C", "2i", 0.3162, 0.9158, 0.5848], ["C", "2i", 0.3354, 0.7096, 0.8296], ["C", "2i", 0.3517, 0.1446, 0.7897], ["C", "2i", 0.3953, 0.4469, 0.6345], ["C", "2i", 0.4076, 0.0108, 0.2725], ["H", "2i", 0.0336, 0.6733, 0.1693], ["H", "2i", 0.0705, 0.111, 0.0791], ["H", "2i", 0.0339, 0.4651, 0.5853], ["H", "2i", 0.1114, 0.8469, 0.4404], ["H", "2i", 0.1883, 0.3399, 0.2865], ["H", "2i", 0.275, 0.9218, 0.9917], ["H", "2i", 0.2805, 0.3653, 0.9506], ["H", "2i", 0.3067, 0.7205, 0.4125], ["H", "2i", 0.2649, 0.043, 0.2619], ["H", "2i", 0.3359, 0.6546, 0.0872], ["H", "2i", 0.3488, 0.5261, 0.1609], ["H", "2i", 0.4362, 0.2184, 0.4473], ["O", "2i", 0.2872, 0.5375, 0.0837], ["O", "2i", 0.3295, 0.3597, 0.5218], ["O", "2i", 0.4507, 0.5729, 0.3164], ["N", "2i", 0.0681, 0.1173, 0.6817], ["N", "2i", 0.2331, 0.815, 0.4738], ["N", "2i", 0.2444, 0.2651, 0.863], ["N", "2i", 0.4704, 0.8819, 0.1821], ["N", "2i", 0.4948, 0.8896, 0.6176], ["F", "2i", 0.48, 0.2649, 0.1281]], "relaxed_in": "r²SCAN+rVV10", "starting_structure": "a measured one from the Crystallography Open Database"}, "ground_state": {"method": "r²SCAN+rVV10", "program": "dft", "energy_above_hull_meV_per_atom": 193, "magnetic_order": "none"}, "notes_on_the_results": {"notes": ["The remaining notes are on the crystal's structure and ground state.", "Its volume ends 8% smaller than in the measured structure from which it began. The calculation leaves out thermal and zero-point expansion."], "on_the_method": {"known_error": "We have no test on crystals of molecules or on bands as narrow as its electrons' and holes', whose masses depend strongly on the functional, and whose real carriers often hop as small polarons."}}, "run_times": {"this_property": ["r²SCAN+rVV10 single point with band energies, 4 runs (66 atoms, 18 k-points): from 47 s (bands at 51 k-points) to 2.2 min (bands at 320 k-points) on 16 vCPUs (Intel Xeon), summing to 4.9 min.", "BoltzTraP2, band interpolation and Boltzmann transport (66 atoms, 9 bands, 305 irreducible k-points): 3 s on 4 vCPUs (Intel Xeon).", "Together these used 78 vCPU-minutes."]}}